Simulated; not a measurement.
{"film": "amorphous In–Ga–Zn oxide (In:Ga:Zn = 5:1:6)", "defect": "one added O", "series": "Added O atoms in amorphous In–Ga–Zn oxide (In:Ga:Zn = 5:1:6), from site to site", "method": "Plane-wave PAW DFT in our DFT code, at the one k-point (¼, ¼, ¼) and at the film's own fixed lattice. r²SCAN found the structures, with the middle of a smooth cutoff at 330 eV in the searches and then at 540 eV. HSE06, DD-PBE0 and HISS are single points at those structures, at 510 eV. DD-PBE0 has 1/ε∞ = 0.256 of exact exchange, by the film's calculated ε∞, and HISS is a double range-separated hybrid. An even number of electrons was relaxed without spin, and then tested for a lower magnetic state in r²SCAN, but in the hybrids only at a peroxide's saddles with a narrow gap. \"HSE06, relaxed\" is no single point, but has each structure converged again in HSE06. At each charge DFT relaxed starting structures about the site. Where a first round of those gave a form of the wanted sort, with an even number of electrons, a learned potential proposed more. The lowest form of that sort was taken, which needn't be the lowest in the cell. Where hops were searched, it then settled, step by step, into any lower minimum that it reaches with its charge kept, either over less than 0.2 eV or, if that minimum is no hop away, by a way no higher than its lowest hop. The film wasn't annealed about it. At −2 the added O is an oxide ion like the rest, and is taken to be the one that is left over when all O are matched to the perfect film's sites by the least movement. At 0 two O are bonded, as a peroxide. The first starts lay within about 3.5 Å of the chosen O, and were followed wherever they relaxed to. The charge −1, which has one hole within 4.2 Å of the added O, was searched from their forms. A single hole counts as trapped if two atoms have at least 0.45 of its spin in r²SCAN, by Hirshfeld's moments. r²SCAN tends to spread a hole, and to distort the film too little about it. It may find none where a hybrid would, and the hybrids' single points may bind one too weakly. That, or a missed form, would make the correlation energy U too low. So a hole was also relaxed in HSE06 directly, with the metals pushed back from one O near the defect, and the spin set there. It began from r²SCAN's lowest minimum, or from the form with no hole, and r²SCAN's starts may include its result. In \"HSE06, relaxed\", levels and comparisons between sites take the lower of the two forms, unless that hole went over 4.2 Å away. Where it's over 0.1 eV the lower, those comparisons leave out the other methods' values that involve this charge, as a film's means always do. They leave out those values in every method where HSE06's hole didn't stay at the defect, and r²SCAN's lies over 0.2 eV above one that spread or went elsewhere. A formation energy has the Fermi level at the same method's conduction edge, counts O from ½O₂ at rest, and has Kumagai and Oba's correction for a charge's images. A level (q/q′) is the Fermi level at which those charges' lowest forms tie. Unless they say otherwise, levels are counted from the same method's conduction edge in the perfect cell, with its atoms at rest, so a positive one is in the band. The valence edge is that cell's highest filled level, and a level under it means that the holes would rather be in the band. Two charges' forms may lie at different places, and what is calculated from both then includes the energy of that move. The edges are from a 2×2×2 mesh through Γ. Electrons that spread over more than a quarter of the atoms are the band's, and give no value. Atoms' charges and spins, lengths and harmonic wavenumbers are r²SCAN's, the last with all but the defect's own atoms held. A free energy adds the ideal gases, those atoms' modes and an O₂'s spin states, less the chosen O's three modes for each O of the film that those atoms include or replace, and no other change in the film's vibrations or edges. To see whether the glass itself had relaxed, each of r²SCAN's forms was undone and relaxed, which can miss a gain. A form one hop away wasn't, and may include one. It's the end of a hop that was recorded, and others may end lower. In, Ga and Zn count as bonded to O, F or N within 2.65, 2.35 and 2.5 Å, and to Cl within 0.35 more. Two anions are bonded within 2.1 Å, or 2.3 with Cl. A metal's count of O leaves out an added O₂. Its bond to O is broken or made if it passes that length by 0.15 Å on both sides. Coordinates are in Å from the middle of the defect's anions, or from the O that has most of a lone hole, as are a form's distances to the chosen site and to other forms. The film's change leaves out any atom that is added or taken out, with its bonds.", "film's_making": "The film is modelled by 7 cubic, periodic and stoichiometric cells of 162 atoms, with no surface and no hydrogen of their own. A learned potential cooled each from a melt, at 10 K/ps from 1,900 to 700 K, at no pressure. 1 more of this film's cells was dropped for beginning to crystallise. r²SCAN relaxed the cells to zero pressure, though a cube keeps a shear stress of about 1 GPa, and aged them: it put a vacancy (neutral, and +2) or a proton at each O, or a hydride beside each metal atom, relaxed, undid that and relaxed again, and kept any form that was over 0.04 eV lower with no O–O or metal–metal bond. A wider search can still find lower ones. A sputtered or ALD film isn't made so, and its structure may differ.", "known_errors": "At 30 sites of ten such defects in three compositions, r²SCAN's search was repeated with up to twice the starts and other random shakes. Of their 55 forms, 51 kept their energy within 0.05 eV. The other four differed by 0.3 to 0.5 eV (20 to 35% of r²SCAN's mean gap), two each way, so a search can miss a lower form. In cells four times as large, relaxed again in r²SCAN at the lower cutoff and with no new search, 55 formation energies moved by 0.13 eV, and 39 levels by 0.12 (root mean squares; both about 9% of that gap). Those of charged added O, of two holes and of two trapped electrons moved by up to 0.5. At the same structures, 16 r²SCAN levels differed in VASP by 0.04 eV, and 47 formation energies by 0.08 (root mean squares; 3 and 6% of that gap). From each method's conduction edge, 27 two-electron levels of added O, and of N, F or Cl in an O's place, lay on average 0.60 eV higher in r²SCAN than in the RPA with G₀W₀'s edge, and 0.42 higher in HSE06 (20 and 14% of G₀W₀'s gap). DD-PBE0's and HISS's differed from the RPA's by 2 and 4% of it (root mean squares).", "lab_check": "No energy or level of this defect in an amorphous film was compared with a measurement, so those and their trends with composition are unchecked. We found no sound measured energy of a peroxide of In, Ga or Zn. In crystals, the enthalpies of making Li₂O₂, SrO₂ and BaO₂ from their metals' oxides and O₂ were compared with measured ones, at 298 K and with r²SCAN's harmonic modes. HSE06's were too high by 0.29 eV for each added O (a root mean square; 49% of their size), which misses our bar of 0.2 eV, DD-PBE0's by 49%, HISS's by 41% and r²SCAN's by 27%. HSE06's changes between metals were off by 17% of the measured changes, within our bar of 50%. HSE06's gap of amorphous InGaZnO₄ is 21% under measured ones, and DD-PBE0's and HISS's are 8 to 9% over.", "cell": {"atoms": "In30 Ga6 Zn36 O90", "side_Å": 12.78, "film's_density_g/cm³": 6.14}, "site": "cell 3, site 97, an O that was chosen at random, apart from its cell's others", "cell's_gap_eV": {"r²SCAN": 0.97, "HSE06": 2.08, "DD-PBE0": 2.82, "HISS": 2.95, "HSE06, relaxed": 2.13}, "calculated_static_permittivity_in_the_correction": 13.6, "charges": [{"charge": "0", "starting_structures": "42", "it_is": "a peroxide ion", "bonds": ["O–O at 1.502 Å"], "its_anions": [{"atom": "O", "its_metals_(and_how_many_O_each_has)": "In at 2.17 Å (6 O), Zn at 2.21 Å (5 O), In at 2.55 Å (6 O)", "Bader_charge_e": -0.7}, {"atom": "O", "its_metals_(and_how_many_O_each_has)": "In at 2.13 Å (6 O), In at 2.38 Å (6 O), In at 2.41 Å (6 O)", "Bader_charge_e": -0.74}], "from_the_chosen_site_Å": 2.77, "film's_change": {"furthest_move": "O by 0.49 Å", "bonds_broken": "1 In–O"}, "atoms_within_3.5_Å_xyz": "O -0.44 0.26 0.55; O 0.44 -0.26 -0.55; In -1.32 -1.03 -1.47; In 0.88 0.19 2.27; Zn -1.48 2.06 -0.19; O 2.50 0.41 0.74; In 2.01 1.47 -1.15; In 2.29 -1.66 -0.04; O -1.84 1.03 -1.91; O 0.27 2.92 -0.62; O -1.80 -2.48 -0.02; O 1.60 -1.76 2.03; O -2.24 1.94 1.77; O -0.21 -1.48 -3.15", "its_own_atoms'_wavenumbers_cm⁻¹": [842, 516, 430, 290, 233, 216], "formation_energy_eV": {"r²SCAN": 0.3, "HSE06": 0.53, "DD-PBE0": 0.52, "HISS": 0.46, "HSE06, relaxed": 0.51}, "to_add_for_a_free_energy_eV": {"against": "0.2 bar of O₂"}}, {"charge": "−1", "starting_structures": "15, of which 2 shared their charge with a band, or had no bond to hold it, 1 trapped their charge on other atoms and 5 spread the hole over many atoms", "its_anions": [{"atom": "O", "its_metals_(and_how_many_O_each_has)": "Zn at 1.99 Å (4 O), Zn at 2.00 Å (5 O), In at 2.22 Å (6 O), In at 2.50 Å (6 O)", "Bader_charge_e": -1.13, "spin": 0.28}], "atoms_with_at_least_0.1_of_the_hole's_spin": [{"atom": "O", "its_metals_(and_how_many_O_each_has)": "Zn at 1.89 Å (4 O), Zn at 1.95 Å (5 O), Zn at 2.00 Å (5 O)", "Bader_charge_e": -1.09, "spin": 0.34, "is_the_defect's_own_atom": false}, {"atom": "O", "its_metals_(and_how_many_O_each_has)": "Zn at 1.99 Å (4 O), Zn at 2.00 Å (5 O), In at 2.22 Å (6 O), In at 2.50 Å (6 O)", "Bader_charge_e": -1.13, "spin": 0.28, "from_the_first_Å": 2.57, "is_the_defect's_own_atom": true}], "from_the_chosen_site_Å": 4.25, "film's_change": {"furthest_move": "O by 1.03 Å", "move_over_0.5_Å": "1 O and 1 In", "bonds_broken": "1 Zn–O", "bonds_made": "1 Zn–O"}, "atoms_within_3.5_Å_xyz": "O 0.00 0.00 0.00; Zn 0.06 1.61 -1.18; Zn -1.79 0.06 0.88; In 1.96 -0.38 0.97; In 0.38 -1.38 -2.05; O -0.95 1.55 1.81; O 2.18 -0.79 -1.19; O -0.21 0.57 -2.85; O -2.71 0.31 -1.14; O -2.23 -1.86 0.89; O -0.15 -3.02 -0.76; O 2.25 1.60 1.67; O 1.01 -0.43 3.12; O 1.86 2.40 -1.41; Zn -2.24 -2.33 -0.99; Zn 0.64 1.56 3.01; Zn -0.81 -3.20 1.09", "formation_energy_eV": {"r²SCAN": -0.11, "HSE06": 0.42, "DD-PBE0": 0.1, "HISS": 0.14, "HSE06, relaxed": 0.21}, "of_which_the_images'_correction_in_r²SCAN_eV": 0.11, "the_hole_as_it_relaxed_in_HSE06_directly,_with_that_method's_lengths_and_spins": {"its_anions": [{"atom": "O", "its_metals_(and_how_many_O_each_has)": "Zn at 1.97 Å (4 O), Zn at 2.04 Å (5 O), In at 2.19 Å (6 O)", "spin": 0.38}], "atoms_with_at_least_0.1_of_the_hole's_spin": [{"atom": "O", "its_metals_(and_how_many_O_each_has)": "Zn at 1.93 Å (4 O), Zn at 2.04 Å (5 O), Zn at 2.05 Å (5 O)", "spin": 0.56, "is_the_defect's_own_atom": false}, {"atom": "O", "its_metals_(and_how_many_O_each_has)": "Zn at 1.97 Å (4 O), Zn at 2.04 Å (5 O), In at 2.19 Å (6 O)", "spin": 0.38, "from_the_first_Å": 2.27, "is_the_defect's_own_atom": true}], "from_the_chosen_site_Å": 4.26, "from_the_other_charges'_forms_Å": {"0": 2.0, "−2": 0.2}, "film's_change": {"furthest_move": "O by 0.99 Å", "move_over_0.5_Å": "1 O and 1 In", "bonds_broken": "1 Zn–O", "bonds_made": "1 Zn–O"}, "formation_energy_eV": {"HSE06, relaxed": 0.21}}}, {"charge": "−2", "starting_structures": "39", "it_is": "an oxide ion", "its_anions": [{"atom": "O", "its_metals_(and_how_many_O_each_has)": "Zn at 1.98 Å (4 O), Zn at 2.02 Å (5 O), In at 2.15 Å (5 O), In at 2.39 Å (6 O)", "Bader_charge_e": -1.27}], "from_the_chosen_site_Å": 4.31, "film's_change": {"furthest_move": "O by 1.47 Å", "move_over_0.5_Å": "5 O, 2 Zn and 1 In", "bonds_broken": "2 In–O and 3 Zn–O", "bonds_made": "2 In–O and 4 Zn–O"}, "atoms_within_3.5_Å_xyz": "O 0.00 0.00 0.00; Zn 0.05 1.62 -1.14; Zn -1.75 0.09 0.99; In 1.84 -0.48 1.00; In 0.44 -1.34 -1.93; O 2.35 -0.73 -1.11; O -0.17 0.56 -2.82; O -1.00 1.60 2.23; O -2.71 0.52 -1.19; O -2.18 -1.87 0.95; O 0.04 -3.03 -0.74; O 2.39 1.49 1.64; O 1.05 -0.49 3.14; Zn -2.47 -2.22 -0.93; O 1.62 2.80 -1.32", "its_own_atoms'_wavenumbers_cm⁻¹": [491, 449, 318], "highest_filled_Kohn–Sham_level,_where_it's_over_the_valence_edge_and_lies_at_the_defect,_from_the_conduction_edge_eV": {"HISS": -2.6}, "formation_energy_eV": {"r²SCAN": -1.06, "HSE06": -0.98, "DD-PBE0": -1.64, "HISS": -1.72}, "of_which_the_images'_correction_in_r²SCAN_eV": 0.33, "to_add_for_a_free_energy_eV": {"against": "0.2 bar of O₂"}}], "between_the_charges'_forms_in_r²SCAN_Å": {"0 and −1": 1.9, "0 and −2": 1.9, "−1 and −2": 0.1}, "levels_from_the_conduction_edge_eV": {"(0/−2)": {"r²SCAN": -0.68, "HSE06": -0.75, "DD-PBE0": -1.08, "HISS": -1.09}, "(0/−1)": {"r²SCAN": -0.41, "HSE06": -0.1, "DD-PBE0": -0.41, "HISS": -0.32, "HSE06, relaxed": -0.3}, "(−1/−2)": {"r²SCAN": -0.95, "HSE06": -1.41, "DD-PBE0": -1.75, "HISS": -1.86}}, "those_levels_over_the_valence_edge_eV": {"(0/−2)": {"r²SCAN": 0.29, "HSE06": 1.32, "DD-PBE0": 1.74, "HISS": 1.86}, "(0/−1)": {"r²SCAN": 0.56, "HSE06": 1.97, "DD-PBE0": 2.41, "HISS": 2.62, "HSE06, relaxed": 1.83}, "(−1/−2)": {"r²SCAN": 0.02, "HSE06": 0.67, "DD-PBE0": 1.08, "HISS": 1.09}}, "correlation_energy_U,_the_second_electron's_level_less_the_first's_eV": {"r²SCAN": -0.54, "HSE06": -1.3, "DD-PBE0": -1.34, "HISS": -1.54}, "stablest_of_these_charges_at_the_conduction_edge,_before_any_hop": {"r²SCAN": "−2", "HSE06": "−2", "DD-PBE0": "−2", "HISS": "−2"}, "those_methods_agree_on_it": true, "notes": ["At charge −2, this is the form into which it settled while its hops were searched, 0.51 eV under the first search's lowest in r²SCAN.", "At charge −2, relaxing in HSE06 led to another structure, with a move of 0.5 Å, so that has no value.", "At charge −1, r²SCAN's search also reached a form that is 0.17 eV lower, but isn't counted, as it traps its charge on other atoms.", "At charge −1, r²SCAN's search also reached a form that is 0.26 eV lower, but isn't counted, as it spreads its hole over many atoms."], "note_on_the_runs": "A run of rough relaxations has up to four, with the time of all and the steps of the longest.", "run_times": ["rough r²SCAN relaxations of a search, in our DFT code, 43 runs (162 to 163 atoms): 108 to 1,394 s each on 4 vCPUs (AMD EPYC, Intel Xeon).", "relaxations with a learned potential, and not DFT, 2 runs (163 atoms): 6 s each on one shared H100.", "r²SCAN relaxation and single point, in our DFT code, 6 runs (162 to 163 atoms): 178 to 1,021 s each on 8 vCPUs (AMD EPYC, Intel Xeon).", "single points in HSE06, DD-PBE0, HISS, with the search for lower states, in our DFT code, 5 runs (163 atoms): 42 to 137 s each on one H100.", "HSE06 relaxation and single point, in our DFT code, 7 runs (163 atoms): 28 to 78 s each on one H100.", "r²SCAN force constants by finite differences, in our DFT code, 4 runs (162 to 163 atoms): 206 to 434 s each on 8 vCPUs (AMD EPYC, Intel Xeon).", "the molecule O₂ in each method, in our DFT code (2 atoms): 66 s on one H200.", "rough r²SCAN relaxations of a search, in our DFT code (162 atoms): 49 s on 8 vCPUs (AMD EPYC).", "r²SCAN relaxation and single point, in our DFT code (162 atoms): 16 s on one H200.", "single points in HSE06, DD-PBE0, HISS, with the search for lower states, in our DFT code (162 atoms): 36 s on one H200.", "HSE06 relaxation and single point, in our DFT code (162 atoms): 24 s on one H200.", "single points in r²SCAN, HSE06, DD-PBE0, HISS, with the search for lower states, in our DFT code (162 atoms): 139 s on one H200.", "single points in HSE06, with the search for lower states, in our DFT code (162 atoms): 37 s on one H200."]}